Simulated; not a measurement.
{"material": "amorphous SiO₂/largely crystalline HfO₂ with an oxide layer of 50% Ta and 50% Tl", "family": "dipole layers between amorphous silica and largely crystalline hafnia", "design": {"dopant": "Tl", "codopant": "Ta", "share": 50}, "added_cations_1e14_per_cm2": {"Ta": 3.63, "Tl": 3.63}, "method": "Learned potentials made this structure. NEP89 quenched the two films, and PET-MAD relaxed them, and then, with every mass set to 25 u, melted the middle of the stack at 5000 K, held it at 3200 K for 4.5 ps, cooled it to 1400 K in 9 ps and then to 100 K, and relaxed it. r²SCAN at 500 eV (PAW, Γ point, dipole correction) then relaxed it for up to 12 steps, towards 0.12 eV/Å. Atoms tagged 0 stayed where the potentials put them, and those tagged 2 moved as one body. The undoped stacks' and crystalline oxides' values were calculated beforehand in the DFT code, with the same PAW files. A threshold shift is the vacuum step of a blank, which is the same stack with a layer of HfO₂, less this stack's.", "check_against_measurements": "This method missed its check: for six elements, differences between mean shifts were 0.32 V off, where 0.25 was allowed and predicting no change gives 0.44. That supports a large change's direction, and not its size. The other quantities are unchecked. No measured shift was compared for Tl.", "limits": "There is no silicon channel, gate metal or fixed charge, and the layer was put at the interface by hand. The potentials have no explicit long-range electrostatics. PET-MAD's energies favour large dipoles more than r²SCAN's do, so it probably exaggerates differences between layers. The slab's free faces can set its gap. The melt's height is fixed by an assumed volume for each oxide, which the added thickness mostly repeats.", "note": "This is one small glass. Its step scatters from glass to glass by 0.6 to 1.2 V, depending on the layer, so only the mean of many is a prediction. A state's shares are as the DFT code divides it among the atoms, and another division would give other shares.", "zero_of_the_shifts": "The blank only adds HfO₂ to HfO₂, which should shift nothing, yet its vacuum step lies 0.26 ± 0.05 V from that of the stack with no layer, for an unknown cause. So the zero of these shifts is unsure by about that much, and those from the blank were mostly more negative than the measured ones.", "threshold_shift_of_all_cells_V": {"mean": -0.627, "standard_error": 0.073, "cells": 128, "mean_from_the_stack_with_no_layer": -0.362}, "r2SCAN": {"vacuum_step_hafnia_less_silica_eV": -1.222, "slab_gap_eV": 3.172, "highest_filled_state_shares": {"O": 0.62, "Si": 0.04, "Hf": 0.0, "Ta": 0.0, "Tl": 0.33}, "lowest_empty_state_shares": {"O": 0.34, "Si": 0.01, "Hf": 0.03, "Ta": 0.6, "Tl": 0.01}, "threshold_shift_V": -0.473, "largest_force_left_eV_per_angstrom": 0.047, "dopants": {"Ta": {"effective_coordination_number": 4.54, "oxygen_bond_angstrom": 1.916, "share_of_its_oxygens_on_Si": 0.22, "share_of_its_oxygens_on_Hf": 0.78}, "Tl": {"effective_coordination_number": 3.49, "oxygen_bond_angstrom": 2.659, "share_of_its_oxygens_on_Si": 0.71, "share_of_its_oxygens_on_Hf": 0.29}}, "Si_O_Si_bridges": 44, "oxygens_on_one_Si": 8, "O_O_bonds": 0}, "structure_from_the_learned_potentials": {"cell_angstrom": [10.5, 10.5, 29.0], "elements": "O O O O O Si Si O O O O O O O Si O O Si O O O Si Si Si Si O O Si O O O Si O Si O O O O O O O Si O O O Si O Si O O Si Si O O Si O Si O O Si Si O O O Si O Si O O Si O Si O O O O Hf Hf O Hf Hf O O O O O O O O Hf O O Hf Hf O Hf O Hf Hf O O O Hf O Hf Hf O Hf O Hf O O O O Hf O Hf Hf O Hf O Hf O Hf O O O O O O O O O O O O O O O Hf Hf Hf O O O Ta Ta Tl Tl O O O O O O Tl O Ta O Tl Ta O O O", "tags": "00010000110000011110000101110100111110010010011010111110110100111001111021121221221111122221212221111121122211212212122211121112221211222121211211111111111111111111", "positions_angstrom": [[8.595, 2.858, 5.007], [7.49, 2.323, 7.317], [4.572, 2.184, 7.601], [3.267, 7.749, 12.087], [8.938, 7.068, 8.258], [7.246, 3.088, 5.908], [4.482, 1.883, 6.012], [7.182, 4.684, 6.19], [7.646, 3.289, 11.66], [2.461, 10.178, 10.249], [0.291, 10.341, 7.671], [3.583, 8.041, 5.555], [9.866, 8.601, 5.965], [5.073, 6.066, 6.119], [10.054, 2.414, 5.609], [10.038, 4.407, 11.38], [10.149, 0.609, 17.934], [4.34, 2.038, 9.174], [4.743, 0.441, 9.385], [5.875, 2.416, 5.328], [7.478, 7.368, 6.156], [3.532, 6.531, 6.159], [8.811, 2.454, 8.239], [2.258, 8.623, 12.981], [6.568, 6.095, 6.693], [8.81, 3.673, 9.215], [2.807, 2.164, 9.677], [1.887, 1.197, 10.625], [2.935, 6.519, 7.679], [3.448, 4.844, 9.632], [10.207, 0.818, 5.271], [3.209, 9.513, 6.142], [5.099, 5.996, 11.112], [10.113, 8.615, 11.406], [0.888, 9.153, 12.268], [0.349, 1.387, 10.533], [8.782, 1.075, 9.103], [2.65, 5.409, 5.345], [6.499, 6.269, 8.314], [5.204, 3.135, 10.067], [4.184, 0.282, 5.767], [2.167, 3.931, 5.886], [1.089, 5.651, 9.561], [8.343, 9.506, 7.784], [10.048, 2.59, 7.219], [7.72, 6.711, 9.285], [4.018, 3.94, 12.257], [9.527, 10.202, 8.681], [7.952, 5.61, 10.4], [0.786, 3.398, 5.183], [4.665, 7.588, 11.282], [2.291, 0.917, 13.69], [9.976, 9.291, 9.946], [4.388, 8.345, 9.863], [0.612, 5.592, 11.13], [2.064, 4.099, 7.52], [3.666, 9.672, 9.271], [3.012, 9.969, 13.539], [1.741, 9.798, 5.547], [8.567, 4.174, 10.726], [8.673, 8.107, 6.989], [3.147, 9.31, 7.745], [10.378, 7.024, 11.333], [7.652, 6.649, 12.926], [7.412, 7.863, 11.923], [3.262, 2.797, 5.481], [2.335, 5.307, 8.591], [7.379, 7.945, 10.263], [5.834, 8.357, 12.144], [4.473, 4.482, 10.797], [8.689, 8.915, 12.195], [0.245, 10.005, 6.081], [4.017, 2.757, 23.927], [4.817, 2.726, 20.207], [5.622, 9.802, 16.483], [1.576, 2.757, 23.987], [0.279, 1.032, 19.705], [2.725, 4.506, 23.562], [9.225, 8.006, 21.973], [9.494, 8.003, 19.576], [0.136, 6.255, 22.463], [9.266, 9.761, 23.923], [5.334, 6.32, 20.316], [2.882, 4.217, 18.12], [5.55, 4.766, 18.367], [0.24, 7.635, 18.042], [3.007, 9.468, 19.015], [9.265, 2.76, 23.925], [6.824, 2.758, 23.98], [2.724, 1.006, 23.56], [6.505, 1.008, 22.162], [7.347, 5.626, 16.858], [7.971, 4.508, 23.554], [1.424, 5.978, 18.417], [1.575, 9.754, 23.986], [0.138, 2.758, 22.457], [9.228, 1.014, 21.969], [3.708, 9.392, 17.179], [3.983, 0.93, 19.736], [0.738, 5.82, 16.153], [5.302, 3.103, 16.3], [0.142, 6.245, 20.204], [2.724, 8.005, 23.563], [3.807, 1.046, 17.593], [4.053, 8.003, 19.923], [5.386, 6.258, 22.453], [6.5, 4.508, 22.163], [7.972, 8.007, 23.555], [8.825, 3.338, 16.127], [0.006, 0.165, 16.047], [3.977, 1.008, 21.975], [2.671, 7.386, 17.157], [6.824, 6.259, 23.978], [4.018, 9.76, 23.932], [6.553, 6.502, 18.434], [3.976, 8.012, 21.976], [3.42, 2.841, 16.585], [7.974, 1.008, 23.552], [1.253, 1.007, 22.171], [0.14, 9.756, 22.456], [10.489, 4.519, 18.136], [9.297, 4.542, 19.837], [10.33, 2.855, 20.366], [5.387, 2.758, 22.454], [8.162, 6.422, 19.629], [3.144, 4.579, 15.026], [10.47, 9.641, 20.342], [1.251, 4.509, 22.176], [1.577, 6.256, 23.993], [4.02, 6.258, 23.929], [0.819, 0.755, 14.31], [6.825, 9.759, 23.981], [10.107, 8.718, 15.637], [5.111, 9.783, 20.364], [9.222, 4.514, 21.97], [3.973, 4.512, 21.973], [9.266, 6.257, 23.934], [7.812, 3.674, 19.047], [1.253, 8.002, 22.174], [4.147, 4.597, 19.731], [5.386, 9.759, 22.457], [7.005, 3.575, 17.241], [0.653, 3.766, 14.27], [6.502, 8.009, 22.164], [6.97, 1.44, 17.884], [2.464, 3.934, 13.507], [1.158, 7.716, 15.986], [6.656, 4.472, 13.634], [9.603, 1.658, 12.577], [1.889, 9.653, 16.288], [1.755, 5.253, 12.24], [1.172, 2.474, 16.562], [8.454, 0.197, 15.821], [7.966, 8.883, 18.396], [3.057, 2.1, 14.525], [6.796, 0.914, 11.221], [5.071, 7.9, 18.171], [0.079, 3.902, 16.134], [2.833, 6.301, 19.8], [7.656, 7.672, 15.136], [7.279, 10.295, 17.199], [1.884, 7.68, 14.246], [2.281, 1.659, 12.222], [2.14, 1.468, 19.708]]}, "structure_after_r2SCAN": {"cell_angstrom": [10.5, 10.5, 29.0], "elements": "O O O O O Si Si O O O O O O O Si O O Si O O O Si Si Si Si O O Si O O O Si O Si O O O O O O O Si O O O Si O Si O O Si Si O O Si O Si O O Si Si O O O Si O Si O O Si O Si O O O O Hf Hf O Hf Hf O O O O O O O O Hf O O Hf Hf O Hf O Hf Hf O O O Hf O Hf Hf O Hf O Hf O O O O Hf O Hf Hf O Hf O Hf O Hf O O O O O O O O O O O O O O O Hf Hf Hf O O O Ta Ta Tl Tl O O O O O O Tl O Ta O Tl Ta O O O", "tags": "00010000110000011110000101110100111110010010011010111110110100111001111021121221221111122221212221111121122211212212122211121112221211222121211211111111111111111111", "positions_angstrom": [[8.595, 2.858, 5.007], [7.49, 2.323, 7.317], [4.572, 2.184, 7.601], [3.304, 7.751, 11.931], [8.938, 7.068, 8.258], [7.246, 3.088, 5.908], [4.482, 1.883, 6.012], [7.182, 4.684, 6.19], [7.677, 3.3, 11.665], [2.531, 10.189, 10.238], [0.291, 10.341, 7.671], [3.583, 8.041, 5.555], [9.866, 8.601, 5.965], [5.073, 6.066, 6.119], [10.054, 2.414, 5.609], [10.066, 4.417, 11.385], [10.383, 0.618, 17.869], [4.392, 2.043, 9.166], [4.805, 0.454, 9.377], [5.875, 2.416, 5.328], [7.478, 7.368, 6.156], [3.532, 6.531, 6.159], [8.811, 2.454, 8.239], [2.355, 8.637, 12.875], [6.568, 6.095, 6.693], [8.823, 3.677, 9.212], [2.86, 2.178, 9.653], [1.955, 1.208, 10.602], [2.935, 6.519, 7.679], [3.468, 4.851, 9.616], [10.207, 0.818, 5.271], [3.209, 9.513, 6.142], [5.181, 6.03, 11.023], [10.167, 8.619, 11.393], [0.952, 9.171, 12.233], [0.417, 1.396, 10.55], [8.806, 1.081, 9.112], [2.65, 5.409, 5.345], [6.499, 6.269, 8.314], [5.276, 3.167, 9.998], [4.184, 0.282, 5.767], [2.167, 3.931, 5.886], [1.092, 5.648, 9.555], [8.343, 9.506, 7.784], [10.048, 2.59, 7.219], [7.726, 6.706, 9.282], [4.163, 3.962, 12.193], [9.527, 10.202, 8.681], [7.979, 5.614, 10.398], [0.786, 3.398, 5.183], [4.74, 7.612, 11.197], [2.467, 0.922, 13.616], [10.006, 9.284, 9.931], [4.494, 8.374, 9.78], [0.657, 5.586, 11.136], [2.064, 4.099, 7.52], [3.725, 9.691, 9.242], [3.161, 9.972, 13.392], [1.741, 9.798, 5.547], [8.599, 4.178, 10.726], [8.673, 8.107, 6.989], [3.147, 9.31, 7.745], [10.441, 7.026, 11.358], [7.696, 6.681, 12.901], [7.454, 7.893, 11.903], [3.262, 2.797, 5.481], [2.335, 5.307, 8.591], [7.412, 7.954, 10.249], [5.871, 8.375, 12.115], [4.558, 4.518, 10.723], [8.744, 8.93, 12.18], [0.245, 10.005, 6.081], [4.388, 2.771, 23.8], [5.149, 2.734, 20.068], [5.927, 9.8, 16.368], [1.947, 2.771, 23.86], [0.597, 1.04, 19.614], [3.096, 4.52, 23.434], [9.596, 8.02, 21.846], [9.828, 8.01, 19.478], [0.507, 6.269, 22.336], [9.637, 9.775, 23.796], [5.708, 6.345, 20.191], [3.223, 4.217, 18.027], [5.91, 4.774, 18.27], [0.555, 7.633, 17.943], [3.35, 9.449, 18.894], [9.636, 2.774, 23.798], [7.195, 2.772, 23.853], [3.095, 1.02, 23.433], [6.876, 1.022, 22.035], [7.688, 5.599, 16.755], [8.342, 4.522, 23.427], [1.777, 5.99, 18.329], [1.946, 9.768, 23.859], [0.509, 2.772, 22.33], [9.599, 1.028, 21.842], [3.998, 9.376, 17.051], [4.333, 0.935, 19.602], [0.974, 5.818, 16.023], [5.585, 3.121, 16.213], [0.502, 6.255, 20.099], [3.095, 8.019, 23.436], [4.114, 1.034, 17.467], [4.422, 8.011, 19.796], [5.757, 6.272, 22.326], [6.872, 4.522, 22.036], [8.343, 8.021, 23.428], [9.107, 3.296, 16.078], [0.259, 0.158, 15.99], [4.348, 1.022, 21.848], [2.954, 7.372, 17.042], [7.196, 6.273, 23.851], [4.389, 9.774, 23.805], [6.915, 6.527, 18.31], [4.347, 8.026, 21.849], [3.705, 2.829, 16.484], [8.345, 1.022, 23.425], [1.624, 1.021, 22.044], [0.511, 9.77, 22.329], [10.832, 4.534, 18.043], [9.636, 4.544, 19.725], [10.708, 2.881, 20.249], [5.758, 2.772, 22.327], [8.519, 6.409, 19.51], [3.332, 4.539, 14.945], [10.823, 9.638, 20.223], [1.622, 4.523, 22.048], [1.948, 6.27, 23.866], [4.391, 6.272, 23.802], [0.997, 0.773, 14.232], [7.196, 9.773, 23.854], [10.346, 8.72, 15.588], [5.47, 9.795, 20.227], [9.593, 4.528, 21.843], [4.344, 4.526, 21.846], [9.637, 6.271, 23.807], [8.154, 3.638, 18.974], [1.624, 8.016, 22.047], [4.502, 4.61, 19.614], [5.757, 9.773, 22.33], [7.305, 3.544, 17.187], [0.833, 3.705, 14.19], [6.873, 8.023, 22.037], [7.22, 1.418, 17.809], [2.615, 3.906, 13.432], [1.394, 7.708, 15.91], [6.662, 4.524, 13.644], [9.668, 1.654, 12.581], [2.154, 9.649, 16.191], [1.844, 5.226, 12.186], [1.456, 2.473, 16.505], [8.715, 0.227, 15.725], [8.27, 8.854, 18.305], [3.292, 2.062, 14.446], [6.699, 0.995, 11.422], [5.394, 7.882, 18.021], [0.347, 3.892, 16.078], [3.196, 6.315, 19.69], [7.89, 7.664, 15.084], [7.573, 10.283, 17.113], [2.061, 7.685, 14.145], [2.422, 1.7, 12.169], [2.47, 1.417, 19.565]]}, "run_times": ["melt and quench of 2 cells with the learned potential PET-MAD, 64 runs (164 atoms): 2,117 to 5,622 s each on 4 vCPUs (AMD EPYC, Intel Xeon).", "r²SCAN relaxation, 128 runs (164 atoms): 115 to 777 s each on 16 vCPUs (AMD EPYC, Intel Xeon).", "HSE06 single point, 4 runs (164 atoms): 643 to 810 s each on 16 vCPUs (AMD EPYC)."]}